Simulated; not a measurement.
{"formula": "CuAlZrS4", "space_group": "Imma", "property": "relaxed structure and formation energy", "method": {"name": "r²SCAN", "program": "dft", "known_error": "On compounds other than oxides and halides in our tests, it missed measured formation enthalpies by 0.06 eV per atom and volumes by 1.6% on average. Its competing phases and elements may have used any of our builds. Put on one zero, their energies agreed within 0.13 meV per atom in nine of ten, but about one magnetic run in fifty ended in another state."}, "notes": ["A learned potential took the relaxation's first steps, and DFT finished it. No distortion of lower symmetry was looked for, except any that an order of spins or orbitals brings, so the crystal may be unstable against one.", "The hull is built from a list of measured and predicted phases of these elements, in the same method. Most of those were relaxed by a learned potential and then loosely by DFT, which in a few left the potential's cell as it was.", "In our tests the cohesive energies of 22 transition metals missed by 0.4 eV per atom on average, and a compound carries its elements' errors in proportion.", "A label such as S1 counts that element's sites, in the structure's order.", "Our list of phases has no other structure of this formula, so none was compared.", "r²SCAN puts Cu's and Ag's filled d levels too high, so such a compound's gap is typically 0.6 to 1.1 eV too narrow, and can close."], "caution": "Some of these results are doubtful; see the notes after them.", "values": {"formation_energy_eV_per_atom": -1.277, "energy_above_hull_meV_per_atom": 46, "cohesive_energy_eV_per_atom": 4.85, "band_gap_eV": 0.21, "gap_is_direct": true, "least_direct_gap_eV": 0.21, "density_g_per_cm3": 3.86, "volume_Å3_per_atom": 19.03, "magnetic_order": "none", "dimensions_of_bonding": 3, "is_polar": false, "nearest_neighbours_Å": {"Cu–S": 2.29, "Al–S": 2.43, "Zr–S": 2.55}, "neighbours": {"Cu": "4 S (2 at 2.29 and 2 at 2.32 Å) [CuS₄ tetrahedron, angles 102 to 117°]", "Al": "6 S (4 at 2.43 and 2 at 2.50 Å) [AlS₆ octahedron, angles 85 to 95°]", "Zr": "6 S (4 at 2.55 and 2 at 2.58 Å) [ZrS₆ octahedron, angles 86 to 94°]", "S1": "1 Cu at 2.32 Å, 2 Al at 2.43 Å and 1 Zr at 2.58 Å", "S2": "1 Cu at 2.29 Å, 1 Al at 2.50 Å and 2 Zr at 2.55 Å"}, "shortest_distances_of_other_pairs_Å": {"Al–Al": 3.57, "Al–Zr": 3.62, "Zr–Zr": 3.62}, "lowest_mixture_of_other_formulas": [{"formula": "CuAlS2", "space_group": "I-42d", "share_of_atoms": 0.571, "formation_energy_eV_per_atom": -0.971, "structure_is_from": "the Materials Project"}, {"formula": "ZrS2", "space_group": "P-3m1", "share_of_atoms": 0.429, "formation_energy_eV_per_atom": -1.793, "structure_is_from": "the Materials Project"}], "energy_above_that_mixture_meV_per_atom": 46}, "structure": {"cell": {"a": 7.148, "b": 7.246, "c": 10.286}, "sites": [["Cu", "4e", 0, 0.25, 0.633], ["Al", "4c", 0.25, 0.25, 0.25], ["Zr", "4a", 0, 0, 0], ["S", "8h", 0, 0.0229, 0.2498], ["S", "8i", 0.2497, 0.25, 0.4929]], "relaxed_in": "r²SCAN", "before_relaxation": {"source": "a calculated one from the Alexandria database", "space_group": "Imma", "cell": {"a": 7.195, "b": 7.264, "c": 10.361}, "sites": [["Cu", "4e", 0, 0.25, 0.6328], ["Al", "4c", 0.25, 0.25, 0.25], ["Zr", "4a", 0, 0, 0], ["S", "8h", 0, 0.0232, 0.2496], ["S", "8i", 0.2494, 0.25, 0.4927]]}}, "notes_on_the_results": {"notes": ["With a gap as narrow as this crystal's, r²SCAN can put the wrong valley lowest, as it does in Ge.", "Through its 4 S, Cu shares corners with 6 Al and 6 Zr. Through its 6 S, Al shares edges with 2 Al and 4 Zr, and corners with 6 Cu. Through its 6 S, Zr shares edges with 4 Al and 2 Zr, and corners with 6 Cu.", "The formation energy is relative to fcc Cu, fcc Al, ω-Zr (lower in r²SCAN than its usual form) and orthorhombic S₈.", "No moments survive from a start with parallel spins.", "The band gap is direct, at Γ."]}, "run_times": {"relaxation_and_ground_state": ["The learned potential PET-MAD, first guess at the structure, which DFT may not use (14 atoms): 19 s on 4 vCPUs (AMD EPYC).", "r²SCAN single point, 5 runs (14 atoms): from 7 s (48 k-points, light settings) to 18 s (6×6×6 k-mesh) on 4 vCPUs (AMD EPYC), summing to 65 s.", "r²SCAN relaxation (14 atoms, 4×4×4 k-mesh, 5 steps): 9 s on 16 vCPUs (AMD EPYC).", "r²SCAN single point with band energies (14 atoms, 108 k-points, bands at 95 k-points): 11 s on 16 vCPUs (AMD EPYC).", "r²SCAN single point with band energies, 2 runs (14 atoms, 108 k-points, bands at 4 k-points): 13 s each on 4 vCPUs (AMD EPYC).", "Together these used 13 vCPU-minutes."]}}